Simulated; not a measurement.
{"formula": "Ba2V2Te2O11", "space_group": "P2_1/m", "property": "relaxed structure and ground state", "method": {"name": "r²SCAN", "program": "dft", "spin_orbit_shift_from": {"band gap": "r²SCAN+SOC", "formation energy": "r²SCAN+SOC"}, "in_general": "The crystal is relaxed with density functional theory in a plane-wave PAW code, using r²SCAN, a meta-GGA functional, with spin. DFT starts from a learned potential's guess (PET-MAD or PET-OMat) where that lies near the starting structure, and from the starting structure too where the guess goes far. A few collinear magnetic orders are tried wherever a moment survives, and the relaxation keeps the starting symmetry unless such an order lowers it. All this is at 0 K, for perfectly ordered crystals, without zero-point energy, spin–orbit coupling, a Hubbard U or long-range dispersion forces."}, "structure": {"cell": {"a": 7.525, "b": 7.684, "c": 9.629, "beta": 93.81}, "sites": [["Ba", "2e", 0.1313, 0.25, 0.3556], ["Ba", "2e", 0.8662, 0.25, 0.9275], ["V", "2e", 0.3887, 0.25, 0.0754], ["V", "2e", 0.6854, 0.25, 0.5131], ["Te", "4f", 0.289, 0.0359, 0.7382], ["O", "2e", 0.1959, 0.25, 0.6464], ["O", "2e", 0.3385, 0.25, 0.8896], ["O", "2e", 0.4846, 0.25, 0.4346], ["O", "2e", 0.6145, 0.25, 0.1175], ["O", "2e", 0.6787, 0.25, 0.6832], ["O", "4f", 0.082, 0.5195, 0.8195], ["O", "4f", 0.1949, 0.5676, 0.5507], ["O", "4f", 0.2957, 0.0751, 0.1422]], "relaxed_in": "r²SCAN", "starting_structure": "a measured one from the Crystallography Open Database", "before_relaxation": {"space_group": "P2_1/m", "cell": {"a": 7.508, "b": 7.669, "c": 9.571, "beta": 93.57}, "sites": [["Ba", "2e", 0.128, 0.25, 0.3601], ["Ba", "2e", 0.8707, 0.25, 0.9299], ["V", "2e", 0.3898, 0.25, 0.077], ["V", "2e", 0.6846, 0.25, 0.5144], ["Te", "4f", 0.2884, 0.0362, 0.739], ["O", "2e", 0.1929, 0.25, 0.6481], ["O", "2e", 0.3382, 0.25, 0.8904], ["O", "2e", 0.4839, 0.25, 0.437], ["O", "2e", 0.6163, 0.25, 0.1204], ["O", "2e", 0.6766, 0.25, 0.6842], ["O", "4f", 0.0812, 0.5203, 0.8214], ["O", "4f", 0.1947, 0.5665, 0.5503], ["O", "4f", 0.2966, 0.0747, 0.1442]]}}, "values": {"volume_Å3_per_atom": 16.34, "density_g_per_cm3": 4.83, "formation_energy_eV_per_atom": -2.344, "cohesive_energy_eV_per_atom": 5.24, "band_gap_eV": 3.55, "least_direct_gap_eV": 3.57, "formation_energy_with_spin_orbit_eV_per_atom": -2.337, "band_gap_with_spin_orbit_eV": 3.54, "magnetic_order": "none"}, "measured": ["Measured at an unlisted temperature: a = 7.508 Å, b = 7.669 Å, c = 9.571 Å and β = 93.57° (Zhang et al., Inorganic Chemistry, 2010; COD 4317374). The relaxed volume is 1.0% larger. In the measured cell, the relaxed fractional coordinates put every atom within 0.06 Å of its measured place."], "notes_on_the_results": {"notes": ["Relaxed Ba₂V₂Te₂O₁₁: space group P2_1/m, 34 atoms in the primitive cell, 16.34 Å³ per atom, 4.83 g/cm³", "Neighbours: Ba1 has 10 O at 2.72 to 3.10 Å. Ba2 has 8 O at 2.66 to 3.02 Å [1 more O at 3.60 Å]. V1 and V2 have 4 O at 1.64 to 1.80 Å [VO₄ tetrahedron, angles 103 to 113°]. Te has 4 O at 1.84 to 2.21 Å. O1 has 2 Te at 1.97 Å (113° apart) and 1 Ba at 2.81 Å. O2 has 1 V at 1.80 Å and 2 Te at 2.21 Å. O3, O4 and O5 have 1 V at 1.64 to 1.72 Å and 1 Ba at 2.66 to 2.72 Å. O6 has 1 Te at 1.84 Å and 3 Ba (1 at 2.86, 1 at 2.87 and 1 at 3.02 Å). O7 has 1 V at 1.80 Å, 1 Te at 2.06 Å (V–O–Te 117°) and 2 Ba at 3.02 and 3.10 Å. O8 has 1 V at 1.66 Å and 2 Ba at 2.81 and 2.84 Å. The shortest Ba–V distance is 3.42 Å.", "Formation energy: −2.344 eV per atom, from bcc Ba (space group Im-3m), bcc V (space group Im-3m), trigonal Te (space group P3_121) and O₂ molecules.", "Magnetism: no moments survive from a start with parallel spins.", "Band gap (r²SCAN): 3.55 eV, indirect, from the zone-boundary point k = (0.5, 0, 0) to the zone-boundary point k = (0.5, 0, −0.5). The least direct gap is 3.57 eV, at the zone-boundary point k = (0.5, 0, −0.5). Here k is in the reciprocal axes of the conventional cell.", "Band gap in r²SCAN, with spin–orbit coupling: 3.54 eV, against 3.55 eV without it. With it the least direct gap is 3.56 eV.", "In r²SCAN the coupling raises the formation energy by 0.007 eV per atom, to −2.337."]}, "run_times": {"this_calculation": ["The learned potential PET-OMat, first guess at the structure, which DFT may not use (34 atoms): 14 s on 4 vCPUs (Intel Xeon).", "r²SCAN single point, 2 runs (34 atoms): 13 s (3×3×3 k-mesh, spin-polarised) and 16 s (72 k-points) on 16 vCPUs (AMD EPYC).", "r²SCAN single point (34 atoms, 12 k-points): 13 s on 4 vCPUs (AMD EPYC).", "r²SCAN relaxation (34 atoms, 3×3×3 k-mesh, 9 steps): 20 s on 16 vCPUs (AMD EPYC).", "r²SCAN single point with band energies, 2 runs (34 atoms, 3×3×3 k-mesh): 15 s (bands at 21 k-points) and 17 s (bands at 54 k-points) on 16 vCPUs (AMD EPYC).", "r²SCAN+SOC single point with band energies (34 atoms, 12 k-points, bands at 13 k-points): 26 s on 16 vCPUs (AMD EPYC).", "Together these used 30 vCPU-minutes."]}}